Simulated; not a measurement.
{"film": "amorphous InGaZnO₄ (cooled at 3 K/ps)", "atoms_in_a_cell": {"In": 24, "Ga": 24, "Zn": 24, "O": 96}, "method": "Plane-wave PAW calculations in our DFT code, on periodic amorphous cells of about 72 metal atoms, which a learned potential quenched and r²SCAN relaxed. The other methods are single points there, and the nuclei are at rest. DD-PBE0 has 1/ε∞ of exact exchange, and HISS is a double range-separated hybrid. DD-RSH-CAM has Thomas and Fermi's range here, counting the d shells, which isn't fitted to ε(q) as the published method's is. In the gaps that share is 0.275 and that range 1.29 Å⁻¹, while for ε∞ DD-PBE0's share is 1.11 over r²SCAN's ε∞ of the cell. The structures are from the one k-point (¼, ¼, ¼), and the levels and masses from a 2×2×2 mesh that includes Γ. Permittivities are by perturbation theory, with the field on a shifted 2×2×2 mesh. The middle of the smooth cutoff is at 540 eV, or 510 in the hybrids and 570 in TASK, and the ageing's trials were at 330.", "film's_making": "The film is modelled by 8 cubic, periodic and stoichiometric cells of 168 atoms, with no surface and no hydrogen of their own. A learned potential cooled each from a melt, at 3 K/ps from 1,900 to 700 K, at no pressure. r²SCAN relaxed the cells to zero pressure, though a cube keeps a shear stress of about 1 GPa, and aged them: it put a vacancy (neutral, and +2) or a proton at each O, or a hydride beside each metal atom, relaxed, undid that and relaxed again, and kept any form that was over 0.04 eV lower with no O–O or metal–metal bond. A wider search can still find lower ones. A sputtered or ALD film isn't made so, and its structure may differ.", "definitions": "The gap is from the highest filled level to the lowest empty one. The former is a localised tail state, so it isn't a Tauc gap. An edge's zero is the electrostatic potential within 0.5 Å of the O nuclei, less the free atom's, as a mean. It depends on the PAW datasets, so only changes between films in one method mean anything. Those aren't band offsets, since the zero moves with O's neighbours, as a core level does. The mass is the mean of three at the conduction band's minimum, with no carriers. The ions' part is harmonic and at fixed strain, and one soft mode can raise it greatly, so a film's is its cells' median. A metal atom is bonded to each O within 2.65 Å for In, 2.4 for Ga and 2.5 for Zn. The number of atoms that a state is spread over is the inverse of the sum of their shares' squares. Bragg strength is the mean of the three largest |⟨exp(ik·r)⟩|², and crystal-like atoms are counted by Steinhardt's q₆, each for the more ordered of the cations and the anions. A cell that passed 0.35 or 25% was dropped.", "known_errors": "In one cell of InGaZnO₄, Γ alone gave gaps within 0.05 eV (1.1%) of this mesh's in r²SCAN, TASK, HSE06, PBE0, DD-RSH-CAM and G₀W₀, and finer meshes raised r²SCAN's ε∞ by 0.4%. G₀W₀'s gap there, at Γ, was 21% wider from HSE06 than from r²SCAN. Before any ageing, eight cells of InGaZnO₄ that were three times as large had mean gaps at Γ 11 ± 4% narrower in r²SCAN and 7 ± 2% in HSE06 than eight of this size (with standard errors). So the gap isn't converged in size, probably since a larger cell holds a deeper tail state. In r²SCAN those cells were 1.3 ± 0.8% denser, and their mean bonds 0.1 to 0.2% longer. For ten cells drawn at random across the films, r²SCAN in VASP (at 600 eV, with its own PAW datasets) gave gaps at Γ 1.2 to 2.7% narrower than our DFT code's, and pressures of 0.8 to 1.1 GPa, which our DFT code's stiffnesses turn into 0.8 to 1.2% more volume. With harder datasets, at 750 eV and Γ alone, one of them had −0.6 GPa.", "lab_check": "Against measured films, r²SCAN's densities of InGaZnO₄, In₂O₃ and Ga₂O₃ were 2.3% off and the peaks of six bond lengths 0.9% (root mean squares), within our bars of 5 and 2%. Ten measured gaps, of eight compositions from In:Ga:Zn 1:0:1 to Ga₂O₃, were compared with the nearest of ours. On average HSE06's were 21% too narrow, which misses our bar of 15%, r²SCAN's 56%, TASK's 25% and those of G₀W₀ on r²SCAN 6%, while HISS's were 8% too wide, DD-PBE0's 9% and DD-RSH-CAM's 34%. A measured gap is an extrapolated onset, which leaves out the tail states that set these. HSE06's changes with composition were off by 18% of the measured changes (0.14 eV), within our bar of 50%. With no bar set, for InGaZnO₄ and Ga₂O₃ the root of DD-PBE0's ε∞ was 3 to 5% under the refractive index at 620 to 980 nm, and that ε∞ with the ions' part was 1 and 10% over the static permittivity. The masses and edges weren't checked.", "cell": 3, "structure_in_r²SCAN": {"cube's_side_Å": 12.854, "positions_Å": ["In 8.671 1.318 4.702", "In 6.068 11.816 0.418", "In 2.356 10.837 8.799", "In 9.551 3.888 7.554", "In 5.506 6.002 1.276", "In 0.781 1.606 2.132", "In 6.814 2.324 12.443", "In 3.414 3.976 0.015", "In 0.295 11.445 6.387", "In 11.677 11.614 0.767", "In 0.353 6.293 3.672", "In 6.032 2.601 2.616", "In 1.417 11.381 2.633", "In 11.634 11.569 9.980", "In 4.927 7.967 5.691", "In 0.735 1.462 8.959", "In 6.079 2.910 8.928", "In 11.034 3.599 3.898", "In 4.739 6.920 8.813", "In 0.952 8.716 11.021", "In 3.650 0.954 1.256", "In 6.848 9.778 7.796", "In 10.011 7.022 3.229", "In 7.064 8.886 1.702", "Ga 11.931 4.059 0.849", "Ga 8.866 6.967 12.754", "Ga 1.750 8.867 1.008", "Ga 11.364 12.722 3.921", "Ga 1.620 12.241 11.904", "Ga 4.019 11.182 6.057", "Ga 3.965 9.816 11.224", "Ga 3.539 1.509 7.282", "Ga 6.936 5.815 7.288", "Ga 4.280 9.515 2.776", "Ga 3.745 1.236 10.856", "Ga 11.679 8.507 1.180", "Ga 3.542 0.982 4.390", "Ga 7.009 5.699 4.109", "Ga 6.648 8.697 10.991", "Ga 0.351 5.216 10.931", "Ga 9.995 4.894 11.243", "Ga 10.265 9.662 7.472", "Ga 9.116 0.244 11.939", "Ga 0.066 4.381 7.811", "Ga 2.464 6.049 5.865", "Ga 11.583 9.457 4.509", "Ga 10.104 1.997 9.905", "Ga 5.288 12.288 8.866", "Zn 2.959 3.938 3.150", "Zn 10.557 6.715 6.670", "Zn 8.738 7.063 9.281", "Zn 1.134 2.861 5.366", "Zn 8.525 11.495 9.568", "Zn 1.867 9.115 5.149", "Zn 6.347 3.019 5.965", "Zn 1.278 6.189 0.820", "Zn 1.787 7.014 8.536", "Zn 8.901 11.358 5.425", "Zn 6.118 12.102 3.559", "Zn 11.294 7.833 9.975", "Zn 9.029 10.899 2.570", "Zn 11.968 1.360 11.934", "Zn 3.463 6.723 11.497", "Zn 3.422 6.817 3.025", "Zn 8.486 0.858 7.890", "Zn 8.596 4.520 1.631", "Zn 6.442 5.309 10.906", "Zn 8.294 8.534 4.982", "Zn 9.706 1.751 1.510", "Zn 11.262 1.582 6.486", "Zn 9.123 10.154 12.455", "Zn 2.697 4.028 9.520", "O 0.114 2.642 7.096", "O 2.464 2.713 1.495", "O 1.773 12.794 0.759", "O 2.776 8.401 12.275", "O 0.146 5.098 1.889", "O 5.535 0.370 2.023", "O 9.968 2.944 5.550", "O 5.864 5.073 8.628", "O 2.898 10.147 1.790", "O 6.709 4.903 5.737", "O 9.802 3.861 9.790", "O 3.971 6.328 4.742", "O 10.534 11.009 4.006", "O 9.913 6.755 10.907", "O 8.702 5.075 12.565", "O 11.743 9.870 6.370", "O 10.527 9.930 0.938", "O 11.846 1.058 10.001", "O 7.995 12.109 3.883", "O 11.723 4.727 11.975", "O 5.094 2.776 0.682", "O 8.670 8.922 3.096", "O 7.860 10.786 0.987", "O 10.207 11.148 8.512", "O 4.580 12.356 4.766", "O 4.904 7.887 2.113", "O 11.321 5.125 7.397", "O 10.023 1.898 11.833", "O 2.567 2.307 8.577", "O 7.310 0.348 12.272", "O 8.724 0.687 9.845", "O 10.257 8.016 8.287", "O 3.470 5.276 1.746", "O 9.258 0.154 6.283", "O 3.704 9.407 4.520", "O 5.775 10.466 2.463", "O 0.575 3.932 9.606", "O 11.873 8.224 3.085", "O 6.961 11.925 8.240", "O 1.765 7.465 2.292", "O 7.875 2.649 1.413", "O 4.916 5.575 12.181", "O 3.118 5.928 9.721", "O 4.313 10.889 9.603", "O 5.168 1.077 9.677", "O 11.358 5.607 4.244", "O 0.183 6.835 10.067", "O 10.301 1.995 8.053", "O 6.802 3.457 10.780", "O 2.185 10.643 11.171", "O 2.282 10.607 6.585", "O 10.267 1.258 3.395", "O 1.788 4.660 4.599", "O 6.121 4.744 2.806", "O 0.568 12.034 8.452", "O 9.973 12.838 0.808", "O 12.573 12.223 11.848", "O 7.386 6.875 1.196", "O 11.995 9.567 10.507", "O 3.961 12.522 7.519", "O 0.541 10.413 4.390", "O 2.380 0.343 3.126", "O 4.801 8.251 10.466", "O 1.830 5.302 12.079", "O 0.231 7.854 0.098", "O 1.522 5.420 7.390", "O 4.961 2.595 7.175", "O 8.053 8.585 12.270", "O 5.291 9.954 6.513", "O 8.694 5.415 3.384", "O 12.593 2.369 0.511", "O 2.463 1.449 5.793", "O 12.850 2.546 3.822", "O 5.566 10.056 12.150", "O 6.850 2.056 4.424", "O 12.496 12.620 2.473", "O 3.471 7.250 7.143", "O 3.544 3.048 11.036", "O 12.177 0.182 5.532", "O 7.671 2.703 7.557", "O 10.319 7.147 1.089", "O 1.217 7.352 5.252", "O 8.725 5.866 7.633", "O 2.038 0.556 10.541", "O 4.297 0.137 12.280", "O 4.198 2.527 3.695", "O 7.091 6.962 10.280", "O 10.218 7.973 5.222", "O 9.734 11.484 11.223", "O 6.731 7.477 4.620", "O 1.920 8.834 9.158", "O 0.337 10.125 1.265", "O 7.599 9.656 9.692", "O 10.431 3.624 1.842", "O 6.300 7.597 7.455", "O 8.572 9.791 6.513"], "greatest_shear_stress_from_being_held_cubic_GPa": 1.6}, "network_in_r²SCAN": {"percent_of_atoms_by_their_number_of_bonds": {"In": {"4": 4, "5": 38, "6": 58}, "Ga": {"4": 58, "5": 42}, "Zn": {"4": 75, "5": 25}, "O": {"3": 45, "4": 55}}, "bonds'_quartiles_Å": {"In–O": [2.101, 2.165, 2.237], "Ga–O": [1.842, 1.876, 1.918], "Zn–O": [1.944, 2.0, 2.063]}, "percent_of_linked_polyhedra_that_share": {"a corner": 79, "an edge": 20, "a face": 1}, "radius_of_a_cell's_widest_void_to_the_nuclei_Å": 2.5, "Bragg_strength": 0.15, "percent_of_crystal-like_atoms": 7, "mean_Bader_charges_e": {"In": 1.94, "Ga": 1.95, "Zn": 1.32, "O": -1.3}}, "edge_states_in_HSE06": {"highest_filled": {"atoms_that_it_is_spread_over": 8, "percent_on": {"In": 1, "Ga": 2, "Zn": 12, "O": 85}}, "lowest_empty": {"atoms_that_it_is_spread_over": 149, "percent_on": {"In": 22, "Ga": 13, "Zn": 14, "O": 51}}}, "warnings_on_these_values": ["permittivities: soft_polar_mode"], "values": {"gap, in eV": {"r²SCAN": 1.47, "TASK": 2.44, "HSE06": 2.59, "HISS": 3.5, "DD-PBE0": 3.52, "DD-RSH-CAM": 4.3, "G₀W₀ on r²SCAN": 3.08}, "valence edge against a reference at the O atoms, in eV": {"r²SCAN": -10.21, "TASK": -10.7, "HSE06": -11.02, "HISS": -12.03, "DD-PBE0": -11.62, "DD-RSH-CAM": -12.41}, "conduction edge against a reference at the O atoms, in eV": {"r²SCAN": -8.73, "TASK": -8.26, "HSE06": -8.44, "HISS": -8.53, "DD-PBE0": -8.09, "DD-RSH-CAM": -8.11}, "electron's effective mass, in m₀": {"r²SCAN": 0.236, "TASK": 0.29, "HSE06": 0.26}, "optical permittivity ε∞": {"r²SCAN": 4.04, "DD-PBE0": 3.64}, "ions' part of the static permittivity": {"r²SCAN": 9.5}, "density, in g/cm³": {"r²SCAN": 5.89}, "mean In–O bond, in Å": {"r²SCAN": 2.183}, "mean Ga–O bond, in Å": {"r²SCAN": 1.9}, "mean Zn–O bond, in Å": {"r²SCAN": 2.021}, "mean number of bonds of In": {"r²SCAN": 5.54}, "mean number of bonds of Ga": {"r²SCAN": 4.42}, "mean number of bonds of Zn": {"r²SCAN": 4.25}, "mean number of bonds of O": {"r²SCAN": 3.55}}, "ageing_in_r²SCAN": {"trials": 553, "of_which_lowered_the_cell": 4, "lower_forms_taken": 3, "each_cell's_fall_in_energy_eV": [0.3], "like_trials_afterwards_at_random_sites": 24, "falls_of_over_0.04_eV_in_those": []}, "note_on_the_runs": "A run of the ageing, or of its test, holds dozens to hundreds of relaxations, of which only the longest gives the steps and atoms below. A figure in a warning there is one run's.", "run_times": ["anneals by molecular dynamics, and relaxations with a learned potential, and not DFT, 35 runs (168 atoms): 156 to 1,033 s each on one shared H100.", "r²SCAN relaxation of the atoms and the volume, in our DFT code, 2 runs (168 atoms): 10 s each on one H200.", "r²SCAN relaxations that age the cell, in our DFT code, 2 runs (167 atoms): 562 to 1,207 s each on one H200.", "permittivities by perturbation theory, in r²SCAN and then DD-PBE0, in our DFT code (168 atoms): 171 s on one H200.", "single points in r²SCAN, TASK, HSE06, HISS, DD-PBE0, DD-RSH-CAM, with the search for lower states, in our DFT code (168 atoms): 200 s on one H100.", "G₀W₀ on r²SCAN, in our DFT code (168 atoms): 35 s on one H200.", "effective masses by perturbation theory, in r²SCAN, TASK and HSE06, in our DFT code (168 atoms): 28 s on one H200.", "r²SCAN relaxations that test the cell's ageing, in our DFT code (167 atoms): 92 s on one H200."]}